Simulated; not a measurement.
{"formula": "Tl5AuCl4", "space_group": "I4/m", "property": "relaxed structure and formation energy", "method": {"name": "r²SCAN+rVV10", "program": "our DFT code"}, "notes": ["A learned potential took the relaxation's first steps, and DFT finished it. No distortion of lower symmetry was looked for, except any that an order of spins or orbitals brings, so the crystal may be unstable against one.", "The values with spin–orbit coupling rest on a further run, with no atom moved. All the others leave it out. In our tests on six compounds, our DFT code and VASP differed by 0.01 eV per atom on average in the coupling's effect on the formation energy.", "The hull is built from a list of measured and predicted phases of these elements, in the same method. Most of those were relaxed by a learned potential and then loosely by DFT, which in a few left the potential's cell as it was.", "In our tests the cohesive energies of 22 transition metals missed by 0.4 eV per atom on average, and a compound carries its elements' errors in proportion.", "Without spin–orbit coupling, which lowers free atoms of Tl, Pb, Bi and Po, the cohesive energy is too high.", "A label such as Tl1 counts that element's sites, in the structure's order.", "The formation energy is relative to hcp Tl, fcc Au and Cl₂ molecules.", "Our list of phases has no other structure of this formula, so none was compared.", "With spin–orbit coupling a gap in r²SCAN+rVV10 is usually too narrow, so it needn't be nearer the real one than the gap without."], "caution": "Some of these results are doubtful; see the notes after them.", "structure": {"cell": {"a": 9.896, "c": 6.191}, "sites": [["Tl", "2a", 0, 0, 0], ["Tl", "8h", 0.2141, 0.4045, 0], ["Au", "2b", 0, 0, 0.5], ["Cl", "8h", 0.0957, 0.6977, 0]], "relaxed_in": "r²SCAN+rVV10", "before_relaxation": {"source": "a calculated one from the Alexandria database", "space_group": "I4/m", "cell": {"a": 10.152, "c": 6.359}, "sites": [["Tl", "2a", 0, 0, 0], ["Tl", "8h", 0.2106, 0.4055, 0], ["Au", "2b", 0, 0, 0.5], ["Cl", "8h", 0.0998, 0.7008, 0]]}}, "values": {"formation_energy_eV_per_atom": -0.904, "energy_above_hull_meV_per_atom": 76, "cohesive_energy_eV_per_atom": 2.99, "band_gap_eV": 0.83, "gap_is_direct": false, "least_direct_gap_eV": 0.91, "density_g_per_cm3": 7.45, "volume_Å3_per_atom": 30.32, "magnetic_order": "none", "formation_energy_with_spin_orbit_eV_per_atom": -0.822, "band_gap_with_spin_orbit_eV": 0.68, "least_direct_gap_with_spin_orbit_eV": 0.76, "dimensions_of_bonding": 3, "is_polar": false, "nearest_neighbours_Å": {"Tl–Au": 2.98, "Tl–Cl": 3.1}, "neighbours": {"Tl1": "2 Au at 3.10 Å and 4 Cl at 3.14 Å", "Tl2": "1 Au at 2.98 Å and 5 Cl at 3.10 to 3.23 Å", "Au": "6 Tl (4 at 2.98 and 2 at 3.10 Å) [octahedron]", "Cl": "6 Tl at 3.10 to 3.23 Å"}, "lowest_mixture_of_other_formulas": [{"formula": "TlCl", "space_group": "Pm-3m", "share_of_atoms": 0.8, "formation_energy_eV_per_atom": -1.214, "structure_is_from": "the Materials Project"}, {"formula": "AuTl", "space_group": "P2_1/m", "share_of_atoms": 0.2, "formation_energy_eV_per_atom": -0.039, "structure_is_from": "OQMD"}], "energy_above_that_mixture_meV_per_atom": 76}, "notes_on_the_results": {"notes": ["Through its 4 Cl, Tl1 shares edges with 4 Tl, and corners with 12 Tl (Tl–Cl–Tl 87 to 176°). Through its 5 Cl, Tl2 shares edges with 8 Tl, and corners with 9 Tl (Tl–Cl–Tl 84 to 178°). That count leaves out Au.", "No moments survive from a start with parallel spins.", "The band gap is indirect, from the zone-boundary point k = (0.5, 0.5, 0) to Γ. The least direct gap lies at the zone-boundary point k = (0.5, 0.5, 0). Here k is in the reciprocal axes of the conventional cell.", "In our tests on compounds of Rh, Ir, Pd, Pt or Au with oxygen or a halogen, so narrow a gap in r²SCAN+rVV10 was typically 45 to 65% narrower than HSE06's, which may itself be too wide."], "on_the_method": {"known_error": "On compounds with a large volume per atom in our tests, it missed measured formation enthalpies by 0.06 eV per atom and volumes by 1.7% on average. Its competing phases and elements may have used any of our builds. Put on one zero, their energies agreed within 0.13 meV per atom in nine of ten, but about one magnetic run in fifty ended in another state."}}, "run_times": {"relaxation_and_ground_state": ["The learned potential PET-MAD, first guess at the structure, which DFT may not use (10 atoms): 8 s on 4 vCPUs (AMD EPYC).", "Our DFT code, r²SCAN+rVV10 single point, 3 runs (10 atoms): from 9 s (45 k-points) to 12 s (32 k-points, spin-polarised) on 4 vCPUs (Intel Xeon), summing to 32 s.", "Our DFT code, r²SCAN+rVV10 relaxation, 2 runs (10 atoms): 5 s (160 k-points, 2 steps) and 7 s (81 k-points, 6 steps) on 16 vCPUs.", "Our DFT code, r²SCAN+rVV10 single point with band energies (10 atoms, 96 k-points, bands at 61 k-points): 8 s on 16 vCPUs (Intel Xeon).", "Our DFT code, r²SCAN+rVV10 single point with band energies (10 atoms, 96 k-points, bands at 8 k-points): 14 s on 4 vCPUs (Intel Xeon).", "Our DFT code, r²SCAN+rVV10+SOC single point with band energies, 2 runs (10 atoms, 45 k-points): 9 s (with a search for the band edges over many further k-points) and 10 s (bands at 10 k-points) on 16 vCPUs (Intel Xeon).", "Together these used 14 vCPU-minutes."]}}